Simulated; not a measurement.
{"formula": "Ti6MnCu", "space_group": "I4/mmm", "property": "magnetic moments under pressure", "method": {"name": "r²SCAN, from cells of slightly less and more volume with the shape and atoms relaxed, at 0 K", "program": "dft", "known_error": "In our tests of r²SCAN on three strongly magnetic metals, the net moment's fall with pressure was within 12% of the measured one in two of them, but three times too small in YFe₂, and in 29 crystals whose d ln m/d ln V was 1 or more, another meta-GGA found no magnetic order in half, and typically differed by a factor of two in the rest."}, "caution": "The crystal's structure or ground state is in some doubt; see the notes after the results.", "values": {"log_moment_slope_with_log_volume": 13.3, "hydrostatic_bulk_modulus_GPa": 116}, "structure": {"cell": {"a": 4.223, "c": 13.848}, "sites": [["Ti", "4e", 0, 0, 0.2463], ["Ti", "8g", 0, 0.5, 0.1098], ["Mn", "2a", 0, 0, 0], ["Cu", "2b", 0, 0, 0.5]], "relaxed_in": "r²SCAN", "starting_structure": "a calculated one from the Alexandria database"}, "ground_state": {"method": "r²SCAN", "program": "dft", "energy_above_hull_meV_per_atom": 62, "magnetic_order": "antiferromagnetic"}, "notes_on_the_results": {"notes": ["With 2% less and more volume (steps of 0.02 in ln V), and the shape and atoms relaxed, in the same magnetic order, the pressure changes by +2.39 and −2.25 GPa, which is a bulk modulus of 116 GPa. Each 1% of volume changes a by 0.29% and c by 0.43%.", "The integral of the spin density's size, which is 0.31 μB per atom, changes by −27.39% when squeezed and by +25.98% when stretched, so d ln m/d ln V is 13.34.", "The remaining notes are on the crystal's structure and ground state.", "DFT often gives a metal weak moments that the real one lacks, so this one's may not be real."]}, "run_times": {"this_property": ["r²SCAN relaxation in a fixed cell, 6 runs (16 atoms, 392 k-points, spin-polarised): from 26 s to 1.9 min (both of those: 3 steps) on 16 vCPUs, summing to 6.1 min."]}}